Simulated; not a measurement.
{"formula": "Hf2Zn3In", "space_group": "Fmmm", "property": "relaxed structure and formation energy", "method": {"name": "r²SCAN", "program": "dft", "known_error": "On alloys and other crystals with few anions or none in our tests, it missed measured formation enthalpies by 0.05 eV per atom and volumes by 1.5% on average. Its competing phases and elements may have used any of our builds. Put on one zero, their energies agreed within 0.13 meV per atom in nine of ten, but about one magnetic run in fifty ended in another state."}, "notes": ["A learned potential took the relaxation's first steps, and DFT finished it. No distortion of lower symmetry was looked for, except any that an order of spins or orbitals brings, so the crystal may be unstable against one.", "The values with spin–orbit coupling rest on a further run, with no atom moved. All the others leave it out.", "The hull is built from a list of measured and predicted phases of these elements, in the same method. Most of those were relaxed by a learned potential and then loosely by DFT, which in a few left the potential's cell as it was.", "In our tests the cohesive energies of 22 transition metals missed by 0.4 eV per atom on average, and a compound carries its elements' errors in proportion.", "The states at the Fermi level are averaged over about 0.1 eV.", "A label such as Hf1 counts that element's sites, in the structure's order.", "The formation energy is relative to hcp Hf, hcp Zn and tetragonal In.", "Our list of phases has no other structure of this formula, so none was compared."], "structure": {"cell": {"a": 6.325, "b": 8.829, "c": 15.278}, "sites": [["Hf", "8f", 0.25, 0.25, 0.25], ["Hf", "8g", 0.2437, 0, 0], ["Zn", "8i", 0, 0, 0.1619], ["Zn", "16m", 0, 0.2426, 0.0806], ["In", "8i", 0, 0, 0.3343]], "relaxed_in": "r²SCAN", "before_relaxation": {"source": "a calculated one from the Alexandria database", "space_group": "Fmmm", "cell": {"a": 6.337, "b": 8.929, "c": 15.452}, "sites": [["Hf", "8f", 0.25, 0.25, 0.25], ["Hf", "8g", 0.2439, 0, 0], ["Zn", "8i", 0, 0, 0.1618], ["Zn", "16m", 0, 0.2428, 0.0805], ["In", "8i", 0, 0, 0.3341]]}}, "values": {"formation_energy_eV_per_atom": -0.248, "energy_above_hull_meV_per_atom": 31, "cohesive_energy_eV_per_atom": 3.5, "band_gap_eV": 0.0, "states_at_fermi_level_per_eV_per_atom": 0.41, "unenhanced_sommerfeld_coefficient_mJ_per_K2_per_mol_of_atoms": 0.96, "density_g_per_cm3": 10.4, "volume_Å3_per_atom": 17.77, "magnetic_order": "none", "formation_energy_with_spin_orbit_eV_per_atom": -0.248, "band_gap_with_spin_orbit_eV": 0.0, "states_at_fermi_level_with_spin_orbit_per_eV_per_atom": 0.41, "dimensions_of_bonding": 3, "is_polar": false, "nearest_neighbours_Å": {"Zn–Zn": 2.46, "Zn–In": 2.62, "Hf–Zn": 2.91, "Hf–In": 3.01}, "neighbours": {"Hf1": "4 In at 3.01 Å, 8 Zn at 3.03 Å and 2 Hf at 3.16 Å", "Hf2": "10 Zn (6 at 2.91 and 4 at 3.05 Å), 2 In at 3.01 Å and 2 Hf at 3.08 and 3.24 Å", "Zn1": "2 Zn at 2.48 Å, 3 In (1 at 2.63 and 2 at 3.16 Å) and 6 Hf (2 at 2.91 and 4 at 3.03 Å)", "Zn2": "4 Zn (1 at 2.46, 1 at 2.48 and 2 at 3.16 Å), 1 In at 2.62 Å and 6 Hf (2 at 2.91, 2 at 3.03 and 2 at 3.05 Å)", "In": "5 Zn (2 at 2.62, 1 at 2.63 and 2 at 3.16 Å) and 6 Hf at 3.01 Å"}, "lowest_mixture_of_other_formulas": [{"formula": "HfZn2", "space_group": "Fd-3m", "share_of_atoms": 0.75, "formation_energy_eV_per_atom": -0.288, "structure_is_from": "the Materials Project"}, {"formula": "Hf2In5", "space_group": "P4/mbm", "share_of_atoms": 0.194, "formation_energy_eV_per_atom": -0.251, "structure_is_from": "the Materials Project"}, {"formula": "HfIn", "space_group": "P4/mmm", "share_of_atoms": 0.056, "formation_energy_eV_per_atom": -0.257, "structure_is_by_analogy": true}], "energy_above_that_mixture_meV_per_atom": 31}, "notes_on_the_results": {"notes": ["No lower state came from starting with parallel or opposed spins."]}, "run_times": {"relaxation_and_ground_state": ["The learned potential PET-MAD, first guess at the structure, which DFT may not use (12 atoms): 15 s on 4 vCPUs (Intel Xeon).", "r²SCAN single point, 8 runs (12 atoms): from 10 s (192 k-points, light settings) to 29 s (189 k-points, spin-polarised, light settings) on 4 vCPUs (AMD EPYC), summing to 2.7 min.", "r²SCAN single point, 5 runs: from 13 s (12 atoms, 504 k-points) to 24 s (24 atoms, 96 k-points, spin-polarised, light settings) on 16 vCPUs (AMD EPYC), summing to 96 s.", "r²SCAN relaxation (12 atoms, 189 k-points, 4 steps): 9 s on 16 vCPUs (AMD EPYC).", "r²SCAN single point with band energies (12 atoms, 245 k-points, bands at 195 k-points): 22 s on 16 vCPUs (AMD EPYC).", "r²SCAN single point with density of states (12 atoms, 96 k-points, 768-point k-mesh for the density of states): 23 s on 16 vCPUs (Intel Xeon).", "r²SCAN+SOC single point with density of states (12 atoms, 96 k-points, 768-point k-mesh for the density of states): 40 s on 16 vCPUs (AMD EPYC).", "Together these used 62 vCPU-minutes."]}}